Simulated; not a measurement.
{"material": "amorphous Hf₇₇Nb₂₃ oxide", "family": "optical oxide films and glasses", "design": {"base": "Hf", "second": "Nb", "second_percent": 23, "third": null, "third_percent": 0, "fourth": null, "fourth_percent": 0}, "nominal_atomic_percent": {"Hf": 24.72, "Nb": 7.38, "O": 67.9}, "method": "The learned potential PET-MAD-S 1.6 cooled 6 melts of about 102 atoms (starting temperature 4100 to 4400 K) at 89 to 98 K/ps, with its pressure corrected to DFT's, to 45% of their starting temperature, and then to 300 K in a few ps. r²SCAN+rVV10 then relaxed each glass's atoms and volume at 0 K. Springs kept the hot anions from pairing. So fast a quench leaves more disorder than a real glass has, and the composition may really crystallise or unmix. VASP then calculated the cells in r²SCAN+rVV10 at one k-point, without spin. A cell counts as relaxed if no force is over 0.15 eV/Å. A learned potential proposes how the ions follow a strain or a field, and directions in which it slides are pinned. That can leave one cell's modulus a fifth too high. The moduli are Voigt's averages, an upper bound. Neighbours are counted within 1.32 times the cation's usual distance to its three nearest anions, and their means are over the cations. The mean bond length averages each kind of bond's median. The formation energy is from the elements' crystals and molecules, whose runs had their own cutoff and k-meshes, with no correction. The electrons' responses are plain r²SCAN's. The spectrum is of independent electrons on a finer mesh, with the empty bands raised by HSE06's shift. Tauc's line is fitted where α is 30,000 to 200,000 per cm, and no gap is given where it ends well below the cells' lowest transitions. The index is at 633 nm, from ε∞ in a finite field, with that spectrum's dispersion.", "check_against_measurements": {"summary": "Against measurements on dense films and bulk glasses of oxides and oxynitrides, this method's mean error, and its root-mean-square error in a change, were: density 1% low and 5% (45 cases); Young's modulus 18% low and 21% (29 cases); index 1% high and 3% (34 cases); dielectric constant κ 3% low and 37% (76 cases); Tauc gap 13% low and 23% (31 cases, and 1 with no value). Over amorphous materials of all sorts, they were 1% high and 2% for 50 bond lengths, and 1% high and 13% for 53 coordination numbers. No formation energy or thermal conductivity was compared.", "properties": {"density": {"bar": "met", "least_change_taken_as_resolved": "12%"}, "Young's modulus": {"bar": "missed, with an error in a change of 21% (23% among films), against a bar of 11% and 64% for predicting no change", "least_change_taken_as_resolved": "26%"}, "refractive index": {"bar": "missed, with an error in a change of 4.1% among films, against a bar of 3.5% and 19% for predicting no change", "least_change_taken_as_resolved": "7%"}, "dielectric constant κ": {"bar": "missed, with an error in a change of 37% (45% among films), against a bar of 15% and 90% for predicting no change", "least_change_taken_as_resolved": "57%"}, "Tauc gap": {"bar": "missed, with an error in a change of 23%, against a bar of 9% and 39% for predicting no change", "least_change_taken_as_resolved": "26%"}, "mean bond length": {"bar": "missed, with an error in a change of 2.7% among films, against a bar of 2% and 22% for predicting no change", "least_change_taken_as_resolved": "4%"}, "mean coordination number": {"bar": "missed, with an error in a change of 13% (15% among films), against a bar of 10% and 69% for predicting no change", "least_change_taken_as_resolved": "17%"}}}, "density_g_per_cm3": {"mean": 8.178, "standard_error": 0.097, "cells": 6}, "youngs_modulus_gpa": {"mean": 129.428, "standard_error": 2.582, "cells": 6}, "refractive_index": {"mean": 2.126, "standard_error": 0.01, "cells": 4}, "static_dielectric_constant": {"mean": 19.323, "standard_error": 0.407, "cells": 4}, "tauc_gap_ev": {"mean": 4.539, "standard_error": 0.064, "cells": 4}, "mean_coordination": {"mean": 6.372, "standard_error": 0.045, "cells": 6}, "mean_bond_length_angstrom": {"mean": 2.08, "standard_error": 0.003, "cells": 6}, "formation_energy_ev_per_atom": {"mean": -3.496, "standard_error": 0.011, "cells": 6}, "reuss_lower_bound_on_youngs_modulus_gpa": 113.815, "neighbours": {"Hf": {"O": {"number": 6.527, "median_distance_angstrom": 2.107}}, "Nb": {"O": {"number": 5.87, "median_distance_angstrom": 1.985}}, "O": {"Hf": {"number": 2.359, "median_distance_angstrom": 2.107}, "Nb": {"number": 0.651, "median_distance_angstrom": 1.985}}}, "spectrum": {"note": "Near and below the gap it includes the defect states that so fast a quench leaves.", "photon_energy_ev": [3.5, 4.0, 4.5, 5.0, 5.5, 6.0, 6.5, 7.0, 7.5], "epsilon_2": [0.0, 0.0, 0.032, 0.322, 1.199, 2.234, 3.1, 3.869, 4.569]}, "notes_on_the_results": {"remarks": ["HSE06's highest filled and lowest empty levels at Γ, which may be a defect's, lie 4.52, 4.43, 4.52, 4.35 eV apart in the cells. It puts the six levels on each side of the gap 1.12 eV further apart, on average, than r²SCAN does.", "Tauc's line is fitted to the cells' mean r²SCAN spectrum of independent electrons, raised by that much, where α is 30,000 to 200,000 cm⁻¹. α first reaches 10,000 cm⁻¹ at 4.75 eV and 100,000 cm⁻¹ at 5.45 eV.", "The cells' own indices are 2.097, 2.129, 2.136, 2.141, and those cells' mean density is 8.147 g/cm³."]}, "run_times": ["melt and quench on the learned potential PET-MAD-S 1.6 (with VASP's single points, to correct its pressure), 6 runs (96 to 103 atoms): 5,069 to 9,821 s each on 4 vCPUs (AMD EPYC).", "r²SCAN+rVV10 relaxation in VASP, 6 runs (96 to 103 atoms): 296 to 638 s each on 16 vCPUs (AMD EPYC, Intel Xeon).", "r²SCAN response to a field in VASP, 4 runs (96 to 103 atoms): 1,097 to 3,653 s each on 16 vCPUs (AMD EPYC, Intel Xeon).", "r²SCAN+rVV10 force constants in VASP, 4 runs (96 to 103 atoms): 542 to 704 s each on 16 vCPUs (AMD EPYC, Intel Xeon).", "r²SCAN+rVV10 elastic constants in VASP, 6 runs (96 to 103 atoms): 696 to 3,029 s each on 16 vCPUs (AMD EPYC, Intel Xeon).", "HSE06 levels in VASP, 4 runs (96 to 103 atoms): 191 to 381 s each on 16 vCPUs (AMD EPYC, Intel Xeon).", "r²SCAN optical spectrum in VASP, 4 runs (96 to 103 atoms): 609 to 1,246 s each on 16 vCPUs (AMD EPYC, Intel Xeon)."]}